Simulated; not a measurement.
{"formula": "BeCdGe2P4", "space_group": "I-4", "property": "point defect", "of": {"defect": "Li on Cd's site"}, "method": {"name": "DD-RSH-CAM supercell at one k-point, with the atoms held where r²SCAN left them after a search in PBEsol, and corrected for its size", "program": "VASP 6.6.1, with our DFT code for the band gap and the permittivities, and pydefect 0.10.1 for the correction", "known_error": "Four deep acceptors' levels were 0.4 to 1.2 eV deeper than measured."}, "notes": ["Charges from +1 to −1 were calculated, in a supercell of 48 atoms whose images lie 10.1 Å apart. There, at one mean-value k-point, away from Γ, VASP relaxed eight defect structures with PBEsol, and then, with r²SCAN, the best at each charge that the defect held. A relaxation stops, often at its first step in the second functional, once it is predicted to gain under 4 meV more in the first or 8 meV in the second, and that gain is counted. One that runs out of steps may have up to 50 meV left. The size correction (after Kumagai and Oba) uses a static permittivity of 12.0 to 12.4 by axis.", "Only the nearest neighbours are listed, so longer bonds may be left out.", "A shallow level's depth isn't the hybrid's own, since the model takes its mass and permittivity from the study in r²SCAN.", "The remaining notes are on the crystal's structure and ground state.", "The gap in r²SCAN is typically 20 to 30% too narrow, by our tests."], "caution": "Some of these results are doubtful; see the notes after them.", "structure": {"cell": {"a": 5.444, "c": 10.735}, "sites": [["Be", "2a", 0, 0, 0], ["Cd", "2c", 0, 0.5, 0.25], ["Ge", "2b", 0, 0, 0.5], ["Ge", "2d", 0, 0.5, 0.75], ["P", "8g", 0.2247, 0.2538, 0.8854]], "relaxed_in": "r²SCAN", "starting_structure": "a calculated one from the Open Quantum Materials Database"}, "values": {"host_band_gap_eV": 1.75, "stable_charges": [0, -1], "transition_levels": [{"charges": "0/-1", "above_valence_band_eV": 0.04, "below_conduction_band_eV": 1.71, "kind": "shallow acceptor"}]}, "ground_state": {"method": "r²SCAN", "program": "our DFT code", "energy_above_hull_meV_per_atom": 44, "magnetic_order": "none"}, "notes_on_the_results": {"notes": ["VASP then ran DD-RSH-CAM on two of the defect's structures and on the perfect cell, with the atoms held. Those are the states that were stable in r²SCAN or might become so, and the hybrid hasn't tested any other charge. The valence-band top is the perfect cell's highest level, moved by r²SCAN's step from its k-point to the true top, and the gap of 1.7 eV is DD-RSH-CAM's by our DFT code. DD-RSH-CAM's share of exact exchange falls from 100% at short range to 10% at long range, which is the inverse of the crystal's electronic permittivity, and is half way between at 0.4 Å.", "As the Fermi level rises through the gap, the defect's charge goes from 0 to −1. (0/−1) is shallow: no deeper state of its hole was found, and a hydrogen-like model with a calculated band mass of 0.39 free-electron masses binds it by roughly 0.036 eV. No positive state was found to be stable in the gap.", "Counting from the valence-band top, the study from r²SCAN's energies, in HSE06's gap of 1.7 eV, has (0/−1) shallow, about 0.036 eV from the valence-band top by a hydrogen-like model.", "At a charge of −1, it has 4 P at 2.38 Å, where Cd had 4 P at 2.50 Å.", "In DD-RSH-CAM some of the charge is in a band at a charge of 0, so that state is left out.", "These further numbers aren't settled. A state at a charge of 0 isn't counted, since some of the charge is in a band. If it is counted, then by DD-RSH-CAM's own states, at 0 and −1, (0/−1) lies 0.23 eV above the valence-band top. The energy of so spread a hole depends on the cell. At its one k-point, the perfect crystal's highest filled level lies 0.15 eV below the valence-band top, and the hole gains up to 0.18 eV by exchange with itself."]}, "run_times": {"this_property": ["Our DFT code, r²SCAN DFPT permittivity and Born charges with their ground state (8 atoms, 5×5×5 k-mesh, further k-points of its own for the field's response): 48 s on 4 vCPUs (Intel Xeon 6975P-C).", "Our DFT code, RPA@r²SCAN dielectric matrix at one q-point with its ground state (8 atoms, 4 k-points, 664 empty bands, 150 eV screening cutoff): 13 s on 16 vCPUs (Intel Xeon).", "Our DFT code, DD-RSH-CAM single point (8 atoms, 5×5×5 k-mesh): 86 s on 16 vCPUs (Intel Xeon).", "Our DFT code, DD-RSH-CAM's screened stand-in single point with band energies (8 atoms, 5×5×5 k-mesh, bands at 4 k-points): 85 s on 16 vCPUs (Intel Xeon).", "Our DFT code, r²SCAN single point (8 atoms, 75 k-points): 9 s on 4 vCPUs (Intel Xeon Platinum 8259CL).", "Our DFT code, HSE06 single point with band energies (8 atoms, 5×5×5 k-mesh, bands at 4 k-points): 77 s on 16 vCPUs (Intel Xeon).", "Our DFT code, r²SCAN single point with band energies (8 atoms, 128 k-points, bands at 4 k-points): 9 s on 4 vCPUs (Intel Xeon).", "Our DFT code, r²SCAN DFPT Γ-point phonons, permittivity and Born charges with their ground state (8 atoms, 5×5×5 k-mesh, further k-points of its own for the field's response): 23 s on 16 vCPUs (AMD EPYC).", "pydefect, finite-size charge corrections, 8 runs: 2 s each on 4 vCPUs (AMD EPYC), summing to 16 s.", "Its runs, timed or not, include those on the perfect crystal, and the semilocal search for the defect's structures."]}}